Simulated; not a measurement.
{"formula": "BaSr3Co4O12", "space_group": "P1", "property": "a calculation that gave no result", "of": {"calculation": "piezoelectricity"}, "method": {"name": "piezoelectricity, for the crystal as relaxed in r²SCAN+U (U = 2.3 eV on Co)", "program": "dft"}, "notes": ["Perturbation theory here doesn't take r²SCAN+U with spin. So this calculation moves atoms for the vibrations and the Born charges, and takes the electronic permittivity from HSE06, or failing that from PBEsol. It also repeats the whole in PBEsol, for comparison.", "The remaining notes are on the crystal's structure and ground state.", "In our tests on oxides, the gap in r²SCAN with a U missed measured ones by 0.5 eV on average, and was about as often too wide as too narrow.", "r²SCAN+U can choose the wrong magnetic order, or give one to a crystal that really has none.", "With a U, an order of the d orbitals can distort a crystal far more than it really does."], "caution": "The crystal's structure or ground state is in some doubt; see the notes after the results.", "structure": {"cell": {"a": 4.857, "b": 5.493, "c": 9.394, "alpha": 90.08, "beta": 90.68, "gamma": 90.03}, "sites": [["Ba", "1a", 0, 0, 0], ["Sr", "1a", 0.012, 0.5001, 0.5017], ["Sr", "1a", 0.5037, 0.4985, 0.1692], ["Sr", "1a", 0.5166, 0.9992, 0.6674], ["Co", "1a", 0.1762, 0.4996, 0.8305], ["Co", "1a", 0.3529, 0.9995, 0.3407], ["Co", "1a", 0.6762, 0.4997, 0.8301], ["Co", "1a", 0.8533, 0.9998, 0.3405], ["O", "1a", 0.095, 0.2271, 0.2662], ["O", "1a", 0.1063, 0.772, 0.2662], ["O", "1a", 0.119, 0, 0.4923], ["O", "1a", 0.4082, 0.4998, 0.6797], ["O", "1a", 0.4323, 0.7233, 0.9081], ["O", "1a", 0.4355, 0.2757, 0.9077], ["O", "1a", 0.5893, 0.0002, 0.1886], ["O", "1a", 0.6078, 0.2251, 0.4153], ["O", "1a", 0.6177, 0.7742, 0.415], ["O", "1a", 0.9141, 0.7223, 0.7521], ["O", "1a", 0.9174, 0.277, 0.7519], ["O", "1a", 0.9365, 0.4999, 0.9828]], "relaxed_in": "r²SCAN+U (U = 2.3 eV on Co)", "starting_structure": "a calculated one from the Materials Project"}, "ground_state": {"method": "r²SCAN+U", "program": "dft", "energy_above_hull_meV_per_atom": 8, "magnetic_order": "ferrimagnetic"}, "notes_on_the_results": {"notes": ["Under a small strain the magnetic atoms' orbitals changed their filling, so the response couldn't be followed.", "The remaining notes are on the crystal's structure and ground state.", "The crystal's relaxation moved far from the starting structure.", "The crystal's structure is within 0.1 Å of space group Pm.", "The crystal's relaxation began in space group Pmm2 with 20 atoms in the primitive cell, and didn't keep that symmetry.", "Its opposed Co moments are equal, as in an antiferromagnet, and it counts as ferrimagnetic only because no symmetry relates their sites.", "The pattern of the opposed spins is in doubt, since the order that was lowest in rougher runs seems to lack a change of structure by which the ground state gained."]}, "run_times": {"this_calculation": ["r²SCAN+U finite-difference Γ-point phonons with their ground state (20 atoms, 60 k-points, spin-polarised): 53 min on 16 vCPUs (AMD EPYC).", "r²SCAN+U single point with Berry-phase polarisation, 131 runs (20 atoms, spin-polarised): from 36 s (108 k-points) to 98 s (168 k-points) on 16 vCPUs, summing to 1.9 h.", "HSE06 single point (20 atoms, 16 k-points, spin-polarised): 27 min on 16 vCPUs (AMD EPYC).", "PBEsol+U single point, 4 runs (20 atoms, spin-polarised): from 21 s (24 k-points, light settings) to 54 s (50 k-points) on 4 vCPUs, summing to 2.4 min.", "PBEsol+U single point (20 atoms, 150 k-points, spin-polarised): 44 s on 16 vCPUs (AMD EPYC).", "PBEsol+U search for the lowest filling of the orbitals, 2 runs (20 atoms, 12 k-points, spin-polarised, light settings): 19 s to 1.8 min each on 4 vCPUs (AMD EPYC).", "PBEsol+U single point with band energies, 2 runs (20 atoms, 150 k-points, spin-polarised): 41 s (bands at 60 k-points) and 81 s (bands at 252 k-points) on 16 vCPUs (AMD EPYC).", "PBEsol+U DFPT permittivity and Born charges with their ground state (20 atoms, 96 k-points, 720-point k-mesh for the field's response in a reduced basis, spin-polarised): 7.7 min on 32 vCPUs (AMD EPYC).", "Together these used 57 vCPU-hours."]}}